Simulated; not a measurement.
{"formula": "NiIn2TiO6", "space_group": "R3", "property": "magnetic ground state among collinear orders", "method": {"name": "r²SCAN+U (U = 2.4 eV on Ni and 1.4 eV on Ti)", "program": "dft", "known_error": "On oxides and halides with a U in our tests, it told rightly whether a magnet has a net moment or is an antiferromagnet in 158 of 184, missed measured ordered moments by 0.3 μB on average, and gave an order to 10 of 11 that really have none. Its competing phases and elements may have used one too. Put on one zero, their energies agreed within 0.13 meV per atom in nine of ten, but about one magnetic run in fifty ended in another state."}, "notes": ["The moments are spins alone, and a site's is that within a sphere whose radius is about 0.4 of its atom's shortest bond.", "A label such as O2 counts that element's sites, in the structure's order.", "In our tests on oxides of divalent Mn or Ni, the gap in r²SCAN with a U was mostly too narrow, by up to 1.8 eV."], "caution": "Some of these results are doubtful; see the notes after them.", "structure": {"cell": {"a": 5.286, "c": 14.035}, "sites": [["Ni", "3a", 0, 0, 0], ["In", "3a", 0, 0, 0.2158], ["In", "3a", 0, 0, 0.7115], ["Ti", "3a", 0, 0, 0.4989], ["O", "9b", 0.0052, 0.3776, 0.7682], ["O", "9b", 0.0259, 0.722, 0.5975]], "relaxed_in": "r²SCAN+U (U = 2.4 eV on Ni and 1.4 eV on Ti)", "starting_structure": "a calculated one from the Alexandria database"}, "values": {"magnetic_order": "antiferromagnetic", "kind_of_order_is_decided_in_this_method": true, "net_moment_μB_per_formula_unit": 0.0, "site_moments_μB": {"Ni": [1.69, -1.69], "O2": [0.03, -0.03]}, "list_of_orders": [{"order": "the ground state's order (spins opposed in none of the Ni–Ni pairs at 5.29 Å and all at 5.59 Å)", "energy_meV_per_magnetic_atom": -0.8}, {"order": "spins opposed in 2/3 of the Ni–Ni pairs at 5.29 Å and 1/3 at 5.59 Å", "energy_meV_per_magnetic_atom": -0.2}, {"order": "parallel spins", "energy_meV_per_magnetic_atom": 0}, {"order": "spins opposed in 2/3 of the Ni–Ni pairs at 5.29 Å and 2/3 at 5.59 Å", "energy_meV_per_magnetic_atom": 0.0}]}, "ground_state": {"method": "r²SCAN+U", "program": "dft", "energy_above_hull_meV_per_atom": 48}, "notes_on_the_results": {"notes": ["By their coarse meshes of k-points, the list's energies can be several meV off.", "The lowest orders that were compared lie within 1 meV per magnetic atom of each other, so in this method the crystal would order only below about 10 K, if at all, unless other pairs of spins couple more strongly.", "Spins are parallel out to 5.29 Å, and opposed in all of the Ni–Ni pairs at 5.59 Å and in all at 7.69 Å. The spins form alternating (001) layers, 4.7 Å apart.", "This is the lowest state found from five collinear starts. The list's distances and energies, per Ni, are from rougher runs with fewer k-points, on the structure relaxed from parallel spins. With the full k-points, and relaxed only where that promised a gain, this state lies 0.8 meV per Ni below parallel spins. Relaxing this order promised next to no gain, so its structure is the one to which the parallel start relaxed. The list leaves out the state without moments, which lies at +2519."]}}